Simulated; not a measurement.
{"formula": "SrLa2H8", "space_group": "Immm", "property": "electric field gradients and quadrupole couplings", "method": {"name": "r²SCAN", "program": "dft", "known_error": "In our tests on 74 crystals, 83 quadrupole couplings of various elements lay typically 10% from the measured ones, and within 25% four times in five, though small ones can be far off."}, "notes": ["The gradients are for atoms at rest. Vzz is the tensor's principal value of largest size. A coupling is the size of eQVzz/h, for the isotope's tabulated quadrupole moment Q (Stone, IAEA, INDC(NDS)-0833, 2021). A site's number counts its element's sites in the structure's order.", "Our tests had no ²H.", "The remaining notes are on the crystal's structure and ground state.", "The gap in r²SCAN is typically 20 to 30% too narrow, by our tests."], "caution": "Some of these results are doubtful; see the notes after them.", "structure": {"cell": {"a": 4.021, "b": 5.56, "c": 12.056}, "sites": [["Sr", "2a", 0, 0, 0], ["La", "4i", 0, 0, 0.3219], ["H", "4h", 0, 0.2157, 0.5], ["H", "4j", 0.5, 0, 0.1823], ["H", "8l", 0, 0.273, 0.1568]], "relaxed_in": "r²SCAN", "starting_structure": "a calculated one from the Alexandria database"}, "values": {"sites": {"Sr": {"Vzz_1e21_V_per_m2": 2.17, "asymmetry": 0.42, "isotope": "87Sr", "quadrupole_coupling_size_MHz": 16.0, "highest_NQR_line_MHz": 2.63}, "La": {"Vzz_1e21_V_per_m2": -5.52, "asymmetry": 0.2, "Vzz_axis": "along a", "isotope": "139La", "quadrupole_coupling_size_MHz": 27.5, "highest_NQR_line_MHz": 5.86}, "H1": {"Vzz_1e21_V_per_m2": 0.126, "asymmetry": 0.2, "isotope": "2H", "quadrupole_coupling_size_MHz": 0.0087, "highest_NQR_line_MHz": 0.0069}, "H2": {"Vzz_1e21_V_per_m2": 0.038, "asymmetry": 0.71, "isotope": "2H", "quadrupole_coupling_size_MHz": 0.0026, "highest_NQR_line_MHz": 0.0024}, "H3": {"Vzz_1e21_V_per_m2": -0.102, "asymmetry": 0.99, "isotope": "2H", "quadrupole_coupling_size_MHz": 0.0071, "highest_NQR_line_MHz": 0.007}}}, "ground_state": {"method": "r²SCAN", "program": "dft", "energy_above_hull_meV_per_atom": 0, "magnetic_order": "none"}, "notes_on_the_results": {"notes": ["Where the asymmetry is near 1, Vzz's sign and axis say little."]}, "run_times": {"this_property": ["r²SCAN single point with electric field gradients (11 atoms, 320 k-points): 11 s on 4 vCPUs (Intel Xeon)."]}}